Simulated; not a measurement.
{"formula": "V4CoIr5", "space_group": "P4/mmm", "property": "orbital make-up of the electronic states", "method": {"name": "r²SCAN, with Löwdin's projections of the states", "program": "our DFT code", "known_error": "In our tests on 61 crystals, our DFT code and VASP agreed within 0.05 eV on a centre and 1 point on a share nine times in ten, but another choice of orbitals often changes a share by 10 to 60% of itself, and typically moves a centre by 0.1 eV, or by 0.3 for an early metal's d and 0.7 for a metal's p."}, "notes": ["Our DFT code projects the states on free atoms' orbitals, made orthogonal by Löwdin's method, and our own script averages over energy, so counts and shares are approximate.", "A shell's centre is the mean energy of the middle 80% of its filled states, over all its element's atoms, and its marks are the means around their 10% and 90% points. Its count includes its share of the bonds, so a formally empty shell has one too.", "Energies are from the Fermi level, and states are counted down to −12 eV, or −17 for V 3d. A shell may have gaps between its marks, so its centre is a mean and needn't be a level. Weight in a distant band can pull a mark far out, and the centre too.", "Densities of states are of both spins, and are converged to about 5%, except beside narrow peaks and in dips. Those at the Fermi level are averaged over about 0.1 eV, so beside a steep edge they take in its tail.", "The rest of the states lies in shells that aren't named, such as most elements' outer s, or in no orbital, as between the atoms. Most metals' empty p shells aren't projected on, so their neighbours' counts and shares take in part of that weight.", "These states are calculated without spin–orbit coupling, which would split Ir 5d.", "The remaining notes are on the crystal's structure and ground state.", "r²SCAN puts the magnetic metals Cr, Fe and Co too low in energy beside many of their compounds, so one that has been made can seem unstable, most of all where that element is among its competing phases.", "r²SCAN can give a metal moments that are too large, or that the real one lacks, and can choose the wrong order."], "caution": "The crystal's structure or ground state is in some doubt; see the notes after the results.", "values": {"filled_shells": {"V 3d": {"electrons_per_atom": 3.9, "centre_eV": -2.14, "lower_mark_eV": -5.2, "upper_mark_eV": -0.2}, "Co 3d": {"electrons_per_atom": 7.6, "centre_eV": -3.06, "lower_mark_eV": -5.4, "upper_mark_eV": -0.7}, "Ir 5d": {"electrons_per_atom": 7.9, "centre_eV": -3.51, "lower_mark_eV": -5.7, "upper_mark_eV": -1.1}}, "states_at_the_fermi_level_per_eV_per_atom": 0.97, "mean_states_per_eV_per_atom_in_ranges_from_the_fermi_level": {"−1.5 to 0 eV": 1.07, "−0.3 to 0 eV": 1.15, "0 to 0.3 eV": 0.91, "0 to 1.5 eV": 0.97}, "shares_at_the_fermi_level_percent": {"V 3d": 55, "Ir 5d": 26, "Co 3d": 9, "the rest": 9}, "states_at_the_fermi_level_per_eV_per_atom_of_its_element": {"V 3d": 1.34, "Co 3d": 0.86, "Ir 5d": 0.51}}, "structure": {"cell": {"a": 2.733, "c": 18.065}, "sites": [["V", "2g", 0, 0, 0.1972], ["V", "2g", 0, 0, 0.3993], ["Co", "1a", 0, 0, 0], ["Ir", "1d", 0.5, 0.5, 0.5], ["Ir", "2h", 0.5, 0.5, 0.0982], ["Ir", "2h", 0.5, 0.5, 0.2987]], "relaxed_in": "r²SCAN", "starting_structure": "a calculated one from the Alexandria database"}, "ground_state": {"method": "r²SCAN", "program": "our DFT code", "energy_above_hull_meV_per_atom": 99, "magnetic_order": "ferromagnetic", "kind_of_order_is_decided_in_this_method": false}, "notes_on_the_results": {"notes": ["Within 1.5 eV of the Fermi level the density of states, per eV and atom and averaged over about 0.1 eV, is highest (1.44) at +1.25 eV. Within 1.5 eV of the Fermi level it is lowest (0.65) at +0.80 eV.", "The remaining notes are on the crystal's structure and ground state.", "The magnetic order is undecided, since the lowest states are too close to rank with confidence."]}, "run_times": {"this_property": ["Our DFT code, r²SCAN single point with density of states, 2 runs (10 atoms, 2,304-point k-mesh for the density of states, spin-polarised): 55 s (507 k-points) and 1.8 min (1,200 k-points) on 16 vCPUs (Intel Xeon)."]}}